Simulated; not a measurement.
{"formula": "BS2", "space_group": "P2_1/c", "property": "Seebeck coefficient against doping and temperature", "of": {"carriers": "holes"}, "method": {"name": "Boltzmann equation at a constant relaxation time, on r²SCAN's bands with spin–orbit coupling and without rVV10", "program": "The DFT code and BoltzTraP2 26.3.1", "known_error": "In our only tests with gaps over 1 eV in r²SCAN, on three oxides and TiCoSb, whose gaps reach 2.2 eV, it fell short of all 14 measured coefficients, typically by a third. Our checks add no k-points between the lines that a note describes, so a value can occasionally be off by several times what they show, above all where many bands cross near an edge, as in a supercell."}, "notes": ["Each mass is that of one parabolic band with as many holes and the same conductivity or Seebeck coefficient.", "While one sign of carrier conducts, the coefficient depends on how the relaxation time changes with energy, and not on its length. The second set of values has scattering in proportion to the density of states, which in doped crystals missed measurements by more, nearly always falling short, and sometimes had the wrong sign.", "Doping only moves the Fermi level in the static crystal's bands, which is crude at 10²¹ per cm³. Phonon drag and polarons are left out, and whether the crystal can be so doped or so heated isn't calculated.", "The remaining notes are on the crystal's structure and ground state.", "The gap in r²SCAN+rVV10 is typically 20 to 30% too narrow, by our tests."], "caution": "Some of these results are doubtful; see the notes after them.", "structure": {"cell": {"a": 6.806, "b": 10.544, "c": 7.683, "beta": 117.68}, "sites": [["B", "4e", 0.02, 0.1344, 0.2516], ["B", "4e", 0.1728, 0.6334, 0.7655], ["S", "4e", 0.0832, 0.1977, 0.759], ["S", "4e", 0.2451, 0.5857, 0.2753], ["S", "4e", 0.245, 0.0329, 0.2728], ["S", "4e", 0.3886, 0.7393, 0.7845]], "relaxed_in": "r²SCAN+rVV10", "starting_structure": "a calculated one from the Materials Cloud three-dimensional crystals database, as copied in the data set Massive Atomic Diversity"}, "values": {"net_doping_per_cm3": [1e+18, 1e+19, 1e+20, 1e+21], "seebeck_coefficient_microvolt_per_K": {"300 K": [686, 488, 293, 114], "600 K": [757, 559, 361, 165], "900 K": [783, 585, 386, 186]}, "seebeck_coefficient_with_scattering_by_density_of_states_microvolt_per_K": {"300 K": [640, 443, 253, 107], "600 K": [738, 539, 343, 155], "900 K": [772, 574, 376, 179]}, "seebeck_coefficient_by_axis_microvolt_per_K": {"best conducting": {"300 K": [689, 491, 296, 119], "600 K": [763, 565, 367, 171], "900 K": [789, 591, 392, null]}, "second": {"300 K": [678, 480, 283, 89], "600 K": [726, 528, 329, 126], "900 K": [747, 549, 350, 146]}, "third": {"300 K": [null, null, null, null], "600 K": [null, null, null, null], "900 K": [null, null, null, null]}}, "conductivity_over_relaxation_time_1e18_per_ohm_m_s": {"300 K": [0.0096, 0.096, 0.94, 8.8], "600 K": [0.0088, 0.088, 0.88, 8.5], "900 K": [0.0082, 0.082, 0.81, 7.9]}, "conductivity_over_relaxation_time_by_axis_1e18_per_ohm_m_s": {"best conducting": {"300 K": [0.022, 0.22, 2.2, 21], "600 K": [0.021, 0.21, 2.1, 21], "900 K": [0.02, 0.2, 2.0, null]}, "second": {"300 K": [0.0058, 0.058, 0.57, 4.9], "600 K": [0.0045, 0.045, 0.45, 3.9], "900 K": [0.0036, 0.036, 0.35, 3.1]}, "third": {"300 K": [null, null, null, null], "600 K": [null, null, null, null], "900 K": [null, null, null, null]}}, "fermi_level_below_the_valence_band_top_eV": {"300 K": [-0.14, -0.08, -0.02, 0.07], "600 K": [-0.34, -0.22, -0.1, 0.05], "900 K": [-0.55, -0.37, -0.19, 0.01]}, "conductivity_mass_in_electron_masses": {"300 K": [2.9, 2.9, 3.0, 3.2], "600 K": [3.2, 3.2, 3.2, 3.3], "900 K": [3.5, 3.5, 3.5, 3.6]}, "seebeck_mass_in_electron_masses": {"300 K": [4.4, 4.4, 4.5, 4.2], "600 K": [3.9, 3.8, 3.8, 3.5], "900 K": [3.1, 3.1, 3.1, 2.8]}, "highest_power_factor_over_relaxation_time_1e10_W_per_m_K2_s": {"300 K": 12, "600 K": 23, "900 K": 27}, "doping_at_that_power_factor_per_cm3": {"300 K": 6e+20, "600 K": 9e+20, "900 K": 1e+21}, "seebeck_coefficient_at_that_power_factor_microvolt_per_K": {"300 K": 156, "600 K": 175, "900 K": 186}, "gap_of_these_bands_eV": 2.64}, "ground_state": {"method": "r²SCAN+rVV10", "program": "dft", "energy_above_hull_meV_per_atom": 0, "magnetic_order": "none"}, "notes_on_the_results": {"notes": ["The bands have a gap of 2.64 eV, against a gap of 2.64 eV without spin–orbit coupling.", "Within 0.3 eV of their top, the valence bands have maxima at Γ (one valley).", "The sums count the calculated bands' states within 1.2 eV of the band edges, with BoltzTraP2's limit on the Fermi function's argument (fd._FD_XMAX) set to 60. For the second set, our script finds the mean squared velocity at each energy in bins of 0.005 meV, on up to eight randomly shifted k-meshes.", "BoltzTraP2 interpolated the bands from 603 k-points that symmetry leaves distinct, and misses further points near the edges by about 1 meV. The crystal's lattice planes lie up to 10.5 Å apart, so each k-point near a band edge was put on a line of 12 across the zone, at right angles to those planes. As a check, the sums were repeated with lines of half as many, and with a Fourier series that is smoother from one line to the next, each time with other random shifts. That changes the given tables of Seebeck coefficients and conductivities by 5% or less, with a coefficient's size taken as at least 86 μV/K and at most 500. Any that it changes by over 5%, or doesn't give, is null, as is an axis's coefficient wherever its conductivity is. So is any mass or power factor that rests on one, or itself changes by over 10%, or whose best doping isn't settled.", "The values without an axis are for grains of all orientations side by side. In so low a symmetry the axes are the conductivity's principal ones, which are found anew at each doping and temperature. It can conduct under 5% as well along the third as it does at best, so the coefficient there is of little use.", "The highest power factor is sought among the dopings of 10¹⁷ to 10²¹ per cm³ that give the coefficient the carriers' own sign, and leave the Fermi level within 0.5 eV of the gap. At 900 K it is still rising at one of those limits."]}, "run_times": {"this_property": ["r²SCAN single point (24 atoms, 24 k-points): 14 s on 4 vCPUs (AMD EPYC).", "r²SCAN single point (24 atoms, 90 k-points): 12 s on 16 vCPUs (AMD EPYC).", "r²SCAN single point with band energies, 3 runs (24 atoms, 24 k-points): from 9 s (bands at 43 k-points) to 16 s (bands at 73 k-points) on 16 vCPUs (AMD EPYC), summing to 35 s.", "r²SCAN+SOC single point with band energies, 5 runs (24 atoms, 24 k-points): from 28 s (bands at 32 k-points) to 3.4 min (bands at 188 k-points) on 16 vCPUs, summing to 9.4 min.", "BoltzTraP2, band interpolation and Boltzmann transport, 3 runs (24 atoms, 14 bands): from 17 s (603 irreducible k-points) to 18 s (405 irreducible k-points) on 4 vCPUs (AMD EPYC), summing to 53 s.", "BoltzTraP2, band interpolation and search for valleys (24 atoms, 14 bands, 234 irreducible k-points): 2 s on 4 vCPUs (AMD EPYC).", "Together these used 2.8 vCPU-hours."]}}